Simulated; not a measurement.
{"formula": "PdSe2", "space_group": "Pa-3", "property": "relaxed structure and ground state", "method": {"name": "PBE+D3", "program": "dft", "in_general": "The crystal is relaxed with density functional theory in a plane-wave PAW code, using PBE+D3, with spin. That is PBE, a GGA functional, with the D3(BJ) correction for dispersion forces. DFT starts from a learned potential's guess (PET-MAD or PET-OMat) where that lies near the starting structure, and from the starting structure too where the guess goes far. A few collinear magnetic orders are tried wherever a moment survives, and the relaxation keeps the starting symmetry unless such an order lowers it. All this is at 0 K, for perfectly ordered crystals, without zero-point energy, spin–orbit coupling or a Hubbard U."}, "structure": {"cell": {"a": 6.182}, "sites": [["Pd", "4a", 0, 0, 0], ["Se", "8c", 0.3863, 0.3863, 0.3863]], "relaxed_in": "PBE+D3", "starting_structure": "a measured one from the Crystallography Open Database", "before_relaxation": {"space_group": "Pbca", "cell": {"a": 5.72, "b": 5.8, "c": 7.67}, "sites": [["Pd", "4a", 0, 0, 0], ["Se", "8c", 0.11, 0.12, 0.41]]}}, "values": {"volume_Å3_per_atom": 19.69, "density_g_per_cm3": 7.43, "formation_energy_eV_per_atom": -0.279, "band_gap_eV": 0.0, "magnetic_order": "none"}, "measured": ["The calculation began from the structure of COD 1539273 (Naturwissenschaften 44, 229, 1957)."], "notes_on_the_results": {"notes": ["Relaxed PdSe₂: space group Pa-3, 12 atoms in the primitive cell, 19.69 Å³ per atom, 7.43 g/cm³", "The crystal began in space group Pbca with 12 atoms in the primitive cell, and ended within 0.03 Å of this higher symmetry.", "Neighbours: Pd has 6 Se at 2.59 Å [PdSe₆ octahedron, angles 86 to 94°]. Se has 1 Se at 2.43 Å and 3 Pd at 2.59 Å.", "The strongest bonds, judged by their lengths, began as layers and now form a three-dimensional network. A bond that joins them, Pd–Se, has shortened from 3.28 to 2.59 Å.", "DFT ends in this structure from a learned potential's guess, which lay near the starting structure.", "Formation energy: −0.279 eV per atom, from fcc Pd (space group Fm-3m) and trigonal Se (space group P3_121).", "Magnetism: no moments. No lower state came from starting with parallel or opposed spins.", "Band gap (PBE+D3): none, so it is a metal. The density of states at the Fermi level, averaged over about 0.1 eV, is 0.56 per eV per atom."]}, "run_times": {"this_calculation": ["PBE+D3 single point, 10 runs: from 7 s (12 atoms, 128 k-points, light settings) to 81 s (24 atoms, 64 k-points, spin-polarised, light settings) on 4 vCPUs, summing to 7.3 min.", "PBE+D3 relaxation (12 atoms, 72 k-points, 19 steps): 2.1 min on 4 vCPUs (AMD EPYC).", "PBE+D3 relaxation, 2 runs (12 atoms): 19 s (360 k-points, 5 steps) and 47 s (150 k-points, 9 steps) on 16 vCPUs (AMD EPYC).", "PBE+D3 single point with band energies (12 atoms, 200 k-points, bands at 184 k-points): 8 s on 16 vCPUs (AMD EPYC).", "s-dftd3, D3 dispersion energies at several volumes (12 atoms): 1 s on 4 vCPUs (AMD EPYC).", "Together these used 57 vCPU-minutes."]}}